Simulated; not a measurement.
{"formula": "BeB2C2", "space_group": "Pmmn", "property": "infrared spectrum", "method": {"name": "r²SCAN, from the harmonic vibrations at Γ and the Born charges", "program": "dft", "known_error": "In our tests of r²SCAN on 200 measured infrared and Raman lines of 41 crystals, half of the frequencies were within 1.6% and nine in ten within 7%, soft ones worst, but no intensity was compared with a measurement."}, "notes": ["By symmetry, the optical modes are 10Ag + 3B1g + 9B2g + 8B3g, seen in Raman spectra alone; 9B1u + 7B2u + 8B3u, seen in infrared spectra alone; and 3Au, seen in neither.", "Only a few kinds of bond are examined in naming a mode's motion, so it may also stretch others.", "The lines are at their harmonic, transverse frequencies. Stability away from Γ wasn't calculated. Intensities are areas, averaged over directions and for a mole of the formula as it's written. A relative one has the largest as 100, and is null where symmetry forbids the line. Brackets give the direction of the field that is absorbed. Only the main shares of the kinetic energy are given."], "caution": "Some of these results are doubtful; see the notes after them.", "structure": {"origin_choice": 2, "cell": {"a": 5.414, "b": 6.134, "c": 4.684}, "sites": [["Be", "4e", 0.25, 0.0465, 0.182], ["B", "2a", 0.25, 0.25, 0.5204], ["B", "2b", 0.25, 0.75, 0.5021], ["B", "4f", 0.5017, 0.25, 0.007], ["C", "2a", 0.25, 0.25, 0.8547], ["C", "2b", 0.25, 0.75, 0.1671], ["C", "4f", 0.0071, 0.25, 0.3384]], "relaxed_in": "r²SCAN", "starting_structure": "a calculated one from the Materials Project"}, "values": {"infrared_active_lines": 24, "strongest_line_cm-1": 1266, "its_intensity_km_per_mol": 1446, "total_intensity_km_per_mol": 4157, "highest_polar_longitudinal_frequency_cm-1": 1349, "lines": [{"frequency_cm-1": 156, "symmetry": "B2g", "relative_intensity": null, "raman_active": true, "kinetic_energy": "C 47%, B 45%"}, {"frequency_cm-1": 158, "symmetry": "Ag", "relative_intensity": null, "raman_active": true, "kinetic_energy": "C 47%, B 44%"}, {"frequency_cm-1": 277, "symmetry": "B3g", "relative_intensity": null, "raman_active": true, "kinetic_energy": "C 47%, B 33%, Be 20%"}, {"frequency_cm-1": 350, "symmetry": "B1g", "relative_intensity": null, "raman_active": true, "kinetic_energy": "Be 48%, B 28%, C 24%"}, {"frequency_cm-1": 363, "symmetry": "B2u (∥ b)", "relative_intensity": 0, "raman_active": false, "kinetic_energy": "C 36%, Be 36%, B 28%"}, {"frequency_cm-1": 363, "symmetry": "Au", "relative_intensity": null, "raman_active": false, "kinetic_energy": "C 62%, B 20%, Be 18%"}, {"frequency_cm-1": 375, "symmetry": "B3g", "relative_intensity": null, "raman_active": true, "kinetic_energy": "C 56%, B 38%"}, {"frequency_cm-1": 392, "symmetry": "B3g", "relative_intensity": null, "raman_active": true, "kinetic_energy": "Be 66%, B 24%"}, {"frequency_cm-1": 423, "symmetry": "B3u (∥ a)", "relative_intensity": 5, "raman_active": false, "kinetic_energy": "Be 69%, B 20%"}, {"frequency_cm-1": 431, "symmetry": "Ag", "relative_intensity": null, "raman_active": true, "kinetic_energy": "Be 88%"}, {"frequency_cm-1": 443, "symmetry": "B2u (∥ b)", "relative_intensity": 0, "raman_active": false, "kinetic_energy": "C 47%, Be 36%, B 17%"}, {"frequency_cm-1": 446, "symmetry": "B2g", "relative_intensity": null, "raman_active": true, "kinetic_energy": "Be 86%"}, {"frequency_cm-1": 446, "symmetry": "Au", "relative_intensity": null, "raman_active": false, "kinetic_energy": "Be 74%, C 25%"}, {"frequency_cm-1": 448, "symmetry": "B1u (∥ c)", "relative_intensity": 3, "raman_active": false, "kinetic_energy": "Be 81%"}, {"frequency_cm-1": 450, "symmetry": "B1g", "relative_intensity": null, "raman_active": true, "kinetic_energy": "C 64%, Be 36%"}, {"frequency_cm-1": 460, "symmetry": "B3g", "relative_intensity": null, "raman_active": true, "kinetic_energy": "C 61%, Be 31%"}, {"frequency_cm-1": 514, "symmetry": "B2g", "relative_intensity": null, "raman_active": true, "kinetic_energy": "C 49%, B 48%"}, {"frequency_cm-1": 522, "symmetry": "B2u (∥ b)", "relative_intensity": 8, "raman_active": false, "kinetic_energy": "C 47%, Be 46%"}, {"frequency_cm-1": 524, "symmetry": "B3u (∥ a)", "relative_intensity": 1, "raman_active": false, "kinetic_energy": "C 46%, B 45%"}, {"frequency_cm-1": 622, "symmetry": "Ag", "relative_intensity": null, "raman_active": true, "kinetic_energy": "Be 87%"}, {"frequency_cm-1": 641, "symmetry": "B2u (∥ b)", "relative_intensity": 0, "raman_active": false, "kinetic_energy": "B 66%, C 27%"}, {"frequency_cm-1": 650, "symmetry": "B3g", "relative_intensity": null, "raman_active": true, "kinetic_energy": "B 54%, Be 33%"}, {"frequency_cm-1": 662, "symmetry": "B2u (∥ b)", "relative_intensity": 5, "raman_active": false, "kinetic_energy": "B 72%, Be 25%"}, {"frequency_cm-1": 673, "symmetry": "B3g", "relative_intensity": null, "raman_active": true, "kinetic_energy": "B 72%, C 20%"}, {"frequency_cm-1": 674, "symmetry": "Au", "relative_intensity": null, "raman_active": false, "kinetic_energy": "B 80%"}, {"frequency_cm-1": 690, "symmetry": "B1u (∥ c)", "relative_intensity": 0, "raman_active": false, "kinetic_energy": "B 42%, C 32%, Be 26%"}, {"frequency_cm-1": 694, "symmetry": "B2g", "relative_intensity": null, "raman_active": true, "kinetic_energy": "B 50%, C 49%"}, {"frequency_cm-1": 702, "symmetry": "B1g", "relative_intensity": null, "raman_active": true, "kinetic_energy": "B 72%, Be 16%"}, {"frequency_cm-1": 702, "symmetry": "B3u (∥ a)", "relative_intensity": 0, "raman_active": false, "kinetic_energy": "C 49%, B 47%"}, {"frequency_cm-1": 725, "symmetry": "Ag", "relative_intensity": null, "raman_active": true, "kinetic_energy": "B 51%, C 44%"}, {"frequency_cm-1": 729, "symmetry": "B3g", "relative_intensity": null, "raman_active": true, "kinetic_energy": "B 46%, C 36%, Be 19%"}, {"frequency_cm-1": 753, "symmetry": "B2u (∥ b)", "relative_intensity": 5, "raman_active": false, "kinetic_energy": "B 45%, C 33%, Be 22%"}, {"frequency_cm-1": 782, "symmetry": "B1u (∥ c)", "relative_intensity": 0, "raman_active": false, "kinetic_energy": "Be 73%, C 16%"}, {"frequency_cm-1": 835, "symmetry": "B2u (∥ b)", "relative_intensity": 40, "raman_active": false, "kinetic_energy": "C 63%, B 25%"}, {"frequency_cm-1": 846, "symmetry": "B3g", "relative_intensity": null, "raman_active": true, "kinetic_energy": "C 59%, B 24%, Be 16%"}, {"frequency_cm-1": 848, "symmetry": "B3u (∥ a)", "relative_intensity": 0, "raman_active": false, "kinetic_energy": "B 57%, C 42%", "motion": "stretches B–C"}, {"frequency_cm-1": 848, "symmetry": "B2g", "relative_intensity": null, "raman_active": true, "kinetic_energy": "B 53%, C 46%", "motion": "stretches B–C"}, {"frequency_cm-1": 873, "symmetry": "B1u (∥ c)", "relative_intensity": 0, "raman_active": false, "kinetic_energy": "C 62%, B 37%"}, {"frequency_cm-1": 884, "symmetry": "Ag", "relative_intensity": null, "raman_active": true, "kinetic_energy": "C 60%, B 35%"}, {"frequency_cm-1": 1049, "symmetry": "B2g", "relative_intensity": null, "raman_active": true, "kinetic_energy": "B 55%, C 45%", "motion": "stretches B–C"}, {"frequency_cm-1": 1053, "symmetry": "B3u (∥ a)", "relative_intensity": 0, "raman_active": false, "kinetic_energy": "B 53%, C 47%", "motion": "stretches B–C"}, {"frequency_cm-1": 1059, "symmetry": "Ag", "relative_intensity": null, "raman_active": true, "kinetic_energy": "C 91%", "motion": "stretches B–C"}, {"frequency_cm-1": 1060, "symmetry": "B1u (∥ c)", "relative_intensity": 2, "raman_active": false, "kinetic_energy": "C 88%", "motion": "stretches B–C"}, {"frequency_cm-1": 1083, "symmetry": "Ag", "relative_intensity": null, "raman_active": true, "kinetic_energy": "B 88%", "motion": "stretches B–C"}, {"frequency_cm-1": 1096, "symmetry": "B1u (∥ c)", "relative_intensity": 4, "raman_active": false, "kinetic_energy": "B 87%", "motion": "stretches B–C"}, {"frequency_cm-1": 1120, "symmetry": "B3u (∥ a)", "relative_intensity": 7, "raman_active": false, "kinetic_energy": "C 62%, B 38%", "motion": "stretches B–C"}, {"frequency_cm-1": 1123, "symmetry": "B2g", "relative_intensity": null, "raman_active": true, "kinetic_energy": "C 59%, B 41%", "motion": "stretches B–C"}, {"frequency_cm-1": 1145, "symmetry": "B1u (∥ c)", "relative_intensity": 15, "raman_active": false, "kinetic_energy": "B 54%, C 46%", "motion": "stretches B–C"}, {"frequency_cm-1": 1147, "symmetry": "B3u (∥ a)", "relative_intensity": 6, "raman_active": false, "kinetic_energy": "C 52%, B 47%", "motion": "stretches B–C"}, {"frequency_cm-1": 1147, "symmetry": "Ag", "relative_intensity": null, "raman_active": true, "kinetic_energy": "C 65%, B 35%", "motion": "stretches B–C"}, {"frequency_cm-1": 1156, "symmetry": "B2g", "relative_intensity": null, "raman_active": true, "kinetic_energy": "C 54%, B 46%", "motion": "stretches B–C"}, {"frequency_cm-1": 1171, "symmetry": "Ag", "relative_intensity": null, "raman_active": true, "kinetic_energy": "B 68%, C 28%", "motion": "stretches B–C"}, {"frequency_cm-1": 1173, "symmetry": "B1u (∥ c)", "relative_intensity": 2, "raman_active": false, "kinetic_energy": "B 54%, C 45%", "motion": "stretches B–C"}, {"frequency_cm-1": 1266, "symmetry": "B3u (∥ a)", "relative_intensity": 100, "raman_active": false, "kinetic_energy": "B 53%, C 47%", "motion": "stretches B–C"}, {"frequency_cm-1": 1269, "symmetry": "B2g", "relative_intensity": null, "raman_active": true, "kinetic_energy": "B 52%, C 48%", "motion": "stretches B–C"}, {"frequency_cm-1": 1270, "symmetry": "B1u (∥ c)", "relative_intensity": 83, "raman_active": false, "kinetic_energy": "B 53%, C 47%", "motion": "stretches B–C"}, {"frequency_cm-1": 1271, "symmetry": "Ag", "relative_intensity": null, "raman_active": true, "kinetic_energy": "B 53%, C 47%", "motion": "stretches B–C"}]}, "ground_state": {"method": "r²SCAN", "program": "dft", "energy_above_hull_meV_per_atom": 12, "magnetic_order": "none"}, "notes_on_the_results": {"notes": ["The second strongest line, at 1270 cm⁻¹, is 83% as strong as the strongest, so a small error could make them change places.", "The Born charges, as means over directions and each element's atoms, are 1.13 for Be, 1.40 for B and −1.96 for C. A line's dipole needn't follow from the mean Born charges, since their principal values run from 0.51 to 2.09 for Be, from −0.01 to 2.67 for B and from −2.69 to −0.98 for C.", "The remaining notes are on the crystal's structure and ground state.", "In r²SCAN, a gap as narrow as this crystal's is often half the real one, or less."]}, "run_times": {"this_property": ["r²SCAN DFPT Γ-point phonons, permittivity and Born charges with their ground state (20 atoms, 160 k-points, 560-point k-mesh for the density and further k-points of its own for the field's response): 75 s on 16 vCPUs (AMD EPYC)."]}}